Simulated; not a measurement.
{"formula": "Sr2Cu4Ga3Sn", "space_group": "P-4m2", "property": "orbital make-up of the electronic states", "method": {"name": "r²SCAN, with Löwdin's projections of the states", "program": "our DFT code", "known_error": "In our tests on 61 crystals, our DFT code and VASP agreed within 0.05 eV on a centre and 1 point on a share nine times in ten, but another choice of orbitals often changes a share by 10 to 60% of itself, and typically moves a centre by 0.1 eV, or by 0.3 for an early metal's d and 0.7 for a metal's p."}, "notes": ["Our DFT code projects the states on free atoms' orbitals, made orthogonal by Löwdin's method, and our own script averages over energy, so counts and shares are approximate.", "A shell's centre is the mean energy of the middle 80% of its filled states, over all its element's atoms, and its marks are the means around their 10% and 90% points. Its count includes its share of the bonds, so a formally empty shell has one too.", "Energies are from the Fermi level, and states are counted down to −12 eV, or −17 for Ga 4s, Ga 4p, Sn 5s and Sn 5p. A shell may have gaps between its marks, so its centre is a mean and needn't be a level. Weight in a distant band can pull a mark far out, and the centre too.", "Densities of states are of both spins, and are converged to about 5%, except beside narrow peaks and in dips. Those at the Fermi level are averaged over about 0.1 eV, so beside a steep edge they take in its tail.", "The rest of the states lies in shells that aren't named, such as most elements' outer s, or in no orbital, as between the atoms. Most metals' empty p shells aren't projected on, so their neighbours' counts and shares take in part of that weight.", "The empty d shell of Sr is projected on for the shares, and not for the counts.", "The d shell of Sr is wide enough to take in part of the neighbours' states, so its weight at the Fermi level can be too high.", "These states are calculated without spin–orbit coupling, which would split Sn 5p."], "structure": {"cell": {"a": 4.346, "c": 10.336}, "sites": [["Sr", "2g", 0, 0.5, 0.2402], ["Cu", "1a", 0, 0, 0], ["Cu", "1b", 0.5, 0.5, 0], ["Cu", "2g", 0, 0.5, 0.6432], ["Ga", "1c", 0.5, 0.5, 0.5], ["Ga", "2g", 0, 0.5, 0.8876], ["Sn", "1d", 0, 0, 0.5]], "relaxed_in": "r²SCAN", "starting_structure": "a calculated one from the Alexandria database"}, "values": {"filled_shells": {"Cu 3d": {"electrons_per_atom": 9.7, "centre_eV": -3.23, "lower_mark_eV": -3.9, "upper_mark_eV": -2.5}, "Ga 4s": {"electrons_per_atom": 1.5, "centre_eV": -6.22, "lower_mark_eV": -8.4, "upper_mark_eV": -1.7}, "Ga 4p": {"electrons_per_atom": 2.7, "centre_eV": -2.4, "lower_mark_eV": -5.7, "upper_mark_eV": -0.3}, "Sn 5s": {"electrons_per_atom": 1.5, "centre_eV": -7.47, "lower_mark_eV": -9.8, "upper_mark_eV": -2.3}, "Sn 5p": {"electrons_per_atom": 3.2, "centre_eV": -2.92, "lower_mark_eV": -6.6, "upper_mark_eV": -0.6}}, "states_at_the_fermi_level_per_eV_per_atom": 0.42, "mean_states_per_eV_per_atom_in_ranges_from_the_fermi_level": {"−1.5 to 0 eV": 0.44, "−0.3 to 0 eV": 0.43, "0 to 0.3 eV": 0.44, "0 to 1.5 eV": 0.36}, "shares_at_the_fermi_level_percent": {"Ga 4p": 44, "Sr 4d": 24, "Cu 3d": 11, "Sn 5p": 8, "Ga 4s": 4, "Sn 5s": 1, "the rest": 9}, "states_at_the_fermi_level_per_eV_per_atom_of_its_element": {"Sr 4d": 0.51, "Cu 3d": 0.11, "Ga 4s": 0.051, "Ga 4p": 0.62, "Sn 5s": 0.049, "Sn 5p": 0.32}}, "ground_state": {"method": "r²SCAN", "program": "our DFT code", "energy_above_hull_meV_per_atom": 80, "magnetic_order": "none"}, "notes_on_the_results": {"notes": ["Within 1.5 eV of the Fermi level the density of states, per eV and atom and averaged over about 0.1 eV, is highest (0.49) at −1.40 eV. Within 1.5 eV of the Fermi level it is lowest (0.26) at +1.35 eV."]}, "run_times": {"this_property": ["Our DFT code, r²SCAN single point with density of states, 2 runs (10 atoms, 256 k-points, 1,575-point k-mesh for the density of states): 33 to 35 s each on 16 vCPUs (AMD EPYC).", "Of these, the runs added for the analysis of the shells (methods run: r²SCAN) used 9.3 vCPU-minutes.", "Of these, the runs added for the analysis of the Fermi level (methods run: r²SCAN) used 8.8 vCPU-minutes.", "A calculation may also rest on runs that weren't added for it."]}}